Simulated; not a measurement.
{"material": "amorphous Ta₀.₉Sc₀.₁O₂.₄ on monolayer WS₂", "family": "amorphous insulators on monolayer channels", "design": {"channel": "WS2", "host": "Ta", "guest": "Sc", "share": 0.1, "nitrogen": 0}, "what": "one periodic stack of amorphous Ta₀.₉Sc₀.₁O₂.₄ and monolayer WS₂, with two interfaces", "formula": "Sc3Ta29W12H8O81S24", "method": "A stack is periodic, with one perfect trigonal prismatic sheet of 12 formula units between the two faces of a film of the insulator. The film was melted and quenched alone by the learned potential PET-MAD, with every mass set to 25 u, and four hydrogens on each face, which extra anions balance (two H₂O in an oxide). Restraints kept it within 21 Å, the anions apart, and each hydrogen on an anion near its face. That potential, with D3's dispersion, laid the sheet on the film and set the stack's height. Then r²SCAN+rVV10 relaxed its atoms for up to about eight steps at Γ, and r²SCAN at one other k-point lined up the sheet and the film's middle by the potentials at their atoms. The insulator's edges are medians over 6 cells of the glass alone, which PET-MAD quenched and r²SCAN relaxed. They are from PBE0 with 1/ε∞ of exact exchange, in one snapshot of PET-MAD's zero-point and 300 K vibrations. The sheet is cut from the 2H crystal, as r²SCAN+rVV10 relaxes that. Its edges are the free sheet's in HSE06, each moved as spin–orbit coupling moves r²SCAN's. The code is our DFT code, but for the crystal, the spin–orbit shifts and the glass's ε∞, which are VASP's.", "check_against_measurements": {"summary": "This method failed its check, against 20 barriers for holes by photoemission on MoS₂ and WS₂ of one or more layers. A change of insulator was 1.31 eV off (root mean square), where 0.5 was allowed and predicting no change gives 1.28. The values were 1.0 eV off, and the worst, one each of TiO₂ and ZnO, 2.5 eV. Three changes of channel on silica were 0.95 eV off, against 0.57. Six conduction edges by internal photoemission were from 0.4 eV too low to 1.4 eV too high. These figures are from before hydrogen was tethered to the anions in the melt. The channel's gap, which the barrier for electrons subtracts, is unchecked, as are the density, the permittivity and the bonds.", "properties": {}}, "caveats": ["The barriers rest on the dipoles of the film's faces, which the potential and the assumed amount of hydrogen set, and the standard errors leave that out. The potential feels no long-range field, and nothing keeps a film unpolarised. So a stack's barriers are for the film's middle, between faces whose own can differ by 2 eV. An insulator that is grown on a sheet may meet it quite differently, and its screening of the sheet's gap isn't included.", "A stack has a gap if r²SCAN gives it over 0.3 eV at its one k-point. The others are averaged in, and the mean is unsound if they are the majority.", "By our own rule, a cell is partly crystallised if its cations' strongest Bragg peak is over half a perfect crystal's. Glassy ones have 0.15 to 0.4 of it, and some lie between.", "The hybrid's gaps of these glasses can miss those of real films by about 2 eV either way. Silica's is 9.9 eV against a measured 8.9 (Afanas'ev and Stesmans, 2000).", "The quick quench leaves defects in some films, such as molecules of water, or silicon with under four anions."], "this_stack": {"electron_barrier_ev": 0.539, "hole_barrier_ev": 2.946, "r2scan_gap_at_one_k_point_ev": 2.235}, "mean_of_all_stacks": {"electron_barrier_ev": 0.782, "hole_barrier_ev": 2.702, "percent_with_a_gap": 100.0}, "partly_crystallised": false, "strongest_bragg_peak_of_the_cations": 0.205, "closest_pair_across_without_hydrogen": {"atoms": "S–O", "angstrom": 2.96}, "hydrogens_on_no_anion": 0, "oxygens_with_two_or_more_hydrogens": 1, "quench_ps": 13.8, "structure_from_learned_potential": {"lattice_angstrom": [[10.97, 0.0, 0.0], [-5.485, 9.5, 0.0], [0.0, 0.0, 26.102]], "sites_fractional": [["W", 0.1594, 0.654, 0.0545], ["S", 0.8272, 0.3196, 0.9941], ["S", 0.8252, 0.3199, 0.1136], ["W", 0.3258, 0.9861, 0.0538], ["S", 0.9933, 0.6535, 0.9941], ["S", 0.9913, 0.6527, 0.1138], ["W", 0.1592, 0.1531, 0.0542], ["S", 0.826, 0.8203, 0.9945], ["S", 0.826, 0.8195, 0.114], ["W", 0.3263, 0.4866, 0.0543], ["S", 0.9923, 0.1528, 0.9948], ["S", 0.993, 0.1533, 0.1145], ["W", 0.4929, 0.8203, 0.0545], ["S", 0.1585, 0.4862, 0.9951], ["S", 0.1597, 0.487, 0.1139], ["W", 0.4925, 0.3192, 0.0532], ["S", 0.1591, 0.9869, 0.9942], ["S", 0.1596, 0.987, 0.1139], ["W", 0.66, 0.6531, 0.0542], ["S", 0.3251, 0.3198, 0.9941], ["S", 0.3274, 0.3205, 0.1136], ["W", 0.826, 0.9865, 0.0545], ["S", 0.4941, 0.6544, 0.995], ["S", 0.4929, 0.6529, 0.114], ["W", 0.659, 0.1527, 0.0535], ["S", 0.3265, 0.8191, 0.9943], ["S", 0.3266, 0.8207, 0.1141], ["W", 0.8262, 0.4864, 0.0535], ["S", 0.4923, 0.1524, 0.9935], ["S", 0.4927, 0.1536, 0.1133], ["W", 0.9929, 0.8199, 0.0541], ["S", 0.6595, 0.4872, 0.9936], ["S", 0.6588, 0.4846, 0.1126], ["W", 0.9923, 0.3191, 0.0545], ["S", 0.6598, 0.9855, 0.9942], ["S", 0.6593, 0.9875, 0.1137], ["O", 0.8569, 0.0328, 0.7617], ["O", 0.5599, 0.2493, 0.8099], ["Ta", 0.0136, 0.7969, 0.4129], ["O", 0.3082, 0.2527, 0.406], ["O", 0.4895, 0.8891, 0.4096], ["Ta", 0.4275, 0.2785, 0.6617], ["O", 0.1996, 0.1073, 0.5529], ["Ta", 0.3892, 0.5575, 0.826], ["O", 0.5405, 0.4843, 0.4885], ["O", 0.2456, 0.2306, 0.646], ["Ta", 0.917, 0.7942, 0.6169], ["O", 0.7075, 0.5715, 0.7312], ["Ta", 0.3725, 0.2548, 0.3418], ["O", 0.0915, 0.9547, 0.4532], ["O", 0.5532, 0.7331, 0.8393], ["O", 0.4632, 0.3047, 0.5812], ["O", 0.2378, 0.5667, 0.805], ["O", 0.2803, 0.9134, 0.527], ["Ta", 0.2649, 0.5245, 0.2994], ["O", 0.715, 0.0941, 0.4141], ["O", 0.475, 0.6011, 0.5653], ["O", 0.6054, 0.8714, 0.5164], ["O", 0.4136, 0.6934, 0.2783], ["O", 0.3936, 0.2425, 0.732], ["O", 0.1031, 0.2589, 0.4701], ["Ta", 0.6058, 0.0967, 0.3567], ["O", 0.735, 0.4578, 0.5448], ["O", 0.0305, 0.3029, 0.7751], ["Ta", 0.8505, 0.4562, 0.4953], ["Ta", 0.3006, 0.6415, 0.6498], ["O", 0.0206, 0.5076, 0.5585], ["O", 0.5995, 0.7158, 0.425], ["Ta", 0.1556, 0.7233, 0.5362], ["O", 0.315, 0.047, 0.8433], ["O", 0.4119, 0.179, 0.4864], ["Ta", 0.7769, 0.9975, 0.693], ["O", 0.2289, 0.661, 0.7091], ["O", 0.1871, 0.4531, 0.6378], ["Ta", 0.0724, 0.1073, 0.6048], ["Ta", 0.6886, 0.917, 0.8117], ["Ta", 0.6241, 0.8264, 0.2768], ["O", 0.0658, 0.9517, 0.6474], ["O", 0.823, 0.9614, 0.2944], ["Sc", 0.2132, 0.1555, 0.4707], ["Ta", 0.9363, 0.2126, 0.4409], ["O", 0.3977, 0.3828, 0.8337], ["O", 0.2178, 0.4259, 0.2321], ["O", 0.3212, 0.4047, 0.322], ["O", 0.6667, 0.5738, 0.217], ["O", 0.5336, 0.4852, 0.6509], ["O", 0.7964, 0.2595, 0.6048], ["Sc", 0.0771, 0.4907, 0.7511], ["O", 0.6904, 0.1089, 0.7023], ["Ta", 0.9929, 0.3731, 0.6085], ["O", 0.8605, 0.2886, 0.4914], ["O", 0.4927, 0.7022, 0.6554], ["Ta", 0.6391, 0.5555, 0.4275], ["O", 0.8232, 0.7083, 0.4343], ["O", 0.6466, 0.8239, 0.2106], ["O", 0.7327, 0.6803, 0.5772], ["O", 0.4481, 0.5517, 0.7521], ["O", 0.6474, 0.9677, 0.6273], ["Ta", 0.3921, 0.1079, 0.5493], ["Ta", 0.0131, 0.1593, 0.8164], ["O", 0.57, 0.4588, 0.3651], ["O", 0.807, 0.5043, 0.296], ["O", 0.4612, 0.1397, 0.3588], ["O", 0.3196, 0.5222, 0.8963], ["Ta", 0.5939, 0.6421, 0.706], ["O", 0.2628, 0.6773, 0.4833], ["O", 0.9618, 0.3705, 0.3984], ["O", 0.8987, 0.9453, 0.5791], ["Ta", 0.3745, 0.2165, 0.8045], ["O", 0.7632, 0.8122, 0.6636], ["O", 0.5559, 0.0988, 0.5627], ["O", 0.6372, 0.8228, 0.7412], ["Ta", 0.6565, 0.8988, 0.4502], ["O", 0.262, 0.7282, 0.596], ["O", 0.0077, 0.6446, 0.4782], ["Sc", 0.6377, 0.8046, 0.5859], ["Ta", 0.921, 0.4533, 0.3416], ["O", 0.6479, 0.6811, 0.3068], ["O", 0.8503, 0.0051, 0.8545], ["O", 0.4975, 0.3295, 0.2787], ["O", 0.2102, 0.8328, 0.4009], ["O", 0.7504, 0.2602, 0.3311], ["O", 0.204, 0.1189, 0.3103], ["O", 0.0377, 0.2477, 0.5753], ["Ta", 0.8116, 0.4836, 0.7029], ["O", 0.5787, 0.9688, 0.3057], ["Ta", 0.3033, 0.7402, 0.4164], ["O", 0.9456, 0.1195, 0.6623], ["Ta", 0.0042, 0.0468, 0.3229], ["Ta", 0.6224, 0.133, 0.6347], ["O", 0.9924, 0.1535, 0.3727], ["O", 0.1631, 0.1356, 0.799], ["O", 0.904, 0.5012, 0.7635], ["Ta", 0.5689, 0.5032, 0.562], ["O", 0.4261, 0.1051, 0.6407], ["O", 0.0664, 0.4817, 0.2982], ["O", 0.8942, 0.639, 0.6584], ["O", 0.6096, 0.0208, 0.8179], ["O", 0.7368, 0.4429, 0.4401], ["O", 0.9856, 0.883, 0.3539], ["O", 0.9568, 0.4324, 0.6763], ["O", 0.8515, 0.007, 0.4579], ["O", 0.0238, 0.7626, 0.5678], ["O", 0.65, 0.3185, 0.6731], ["O", 0.0389, 0.1676, 0.2527], ["O", 0.0775, 0.2621, 0.8779], ["O", 0.9767, 0.6216, 0.3738], ["Ta", 0.6456, 0.5121, 0.2855], ["O", 0.2656, 0.6004, 0.3694], ["H", 0.1163, 0.2667, 0.2427], ["H", 0.1931, 0.4576, 0.2013], ["H", 0.6666, 0.6577, 0.2048], ["H", 0.9537, 0.1485, 0.2352], ["H", 0.3678, 0.5011, 0.9226], ["H", 0.6011, 0.1883, 0.8117], ["H", 0.3841, 0.0196, 0.8507], ["H", 0.1508, 0.3566, 0.8875]]}, "structure_after_r2scan": {"lattice_angstrom": [[10.97, 0.0, 0.0], [-5.485, 9.5, 0.0], [0.0, 0.0, 26.102]], "sites_fractional": [["W", 0.1484, 0.6418, 0.0529], ["S", 0.8156, 0.3075, 0.9922], ["S", 0.8143, 0.3077, 0.1127], ["W", 0.3149, 0.9745, 0.0526], ["S", 0.9824, 0.6418, 0.9925], ["S", 0.9809, 0.6408, 0.1128], ["W", 0.1479, 0.141, 0.0527], ["S", 0.8148, 0.8078, 0.9928], ["S", 0.8158, 0.8078, 0.1132], ["W", 0.3154, 0.4747, 0.0529], ["S", 0.9805, 0.1402, 0.9928], ["S", 0.9815, 0.1409, 0.1132], ["W", 0.4819, 0.8084, 0.0533], ["S", 0.1475, 0.4742, 0.9932], ["S", 0.1482, 0.4746, 0.1128], ["W", 0.4816, 0.3075, 0.0521], ["S", 0.1481, 0.9746, 0.9925], ["S", 0.1486, 0.9747, 0.1128], ["W", 0.649, 0.6409, 0.0532], ["S", 0.3144, 0.3077, 0.9925], ["S", 0.3156, 0.3076, 0.1127], ["W", 0.8146, 0.9742, 0.0531], ["S", 0.4837, 0.6427, 0.9936], ["S", 0.4816, 0.6408, 0.1133], ["W", 0.6483, 0.1413, 0.0523], ["S", 0.3154, 0.8076, 0.9927], ["S", 0.315, 0.8085, 0.1131], ["W", 0.8153, 0.4743, 0.0522], ["S", 0.4814, 0.1405, 0.9921], ["S", 0.4818, 0.1415, 0.1125], ["W", 0.9818, 0.8079, 0.0527], ["S", 0.6486, 0.4751, 0.9922], ["S", 0.6482, 0.4721, 0.112], ["W", 0.9809, 0.307, 0.0529], ["S", 0.6484, 0.9739, 0.9926], ["S", 0.6484, 0.976, 0.1129], ["O", 0.8644, 0.04, 0.7607], ["O", 0.5625, 0.2419, 0.8066], ["Ta", 0.0146, 0.8004, 0.4141], ["O", 0.3181, 0.2653, 0.4084], ["O", 0.4894, 0.8886, 0.4098], ["Ta", 0.4343, 0.2844, 0.6618], ["O", 0.2059, 0.1135, 0.5528], ["Ta", 0.3978, 0.5648, 0.8256], ["O", 0.5427, 0.4866, 0.4892], ["O", 0.2513, 0.236, 0.6461], ["Ta", 0.9218, 0.8002, 0.6165], ["O", 0.7104, 0.5763, 0.7309], ["Ta", 0.3743, 0.2573, 0.3433], ["O", 0.0954, 0.9603, 0.4537], ["O", 0.5625, 0.7381, 0.8385], ["O", 0.4686, 0.3088, 0.581], ["O", 0.2467, 0.5765, 0.8057], ["O", 0.2855, 0.9163, 0.5279], ["Ta", 0.2629, 0.5242, 0.3004], ["O", 0.7148, 0.0972, 0.415], ["O", 0.4767, 0.6048, 0.5654], ["O", 0.6059, 0.8756, 0.5163], ["O", 0.4101, 0.6932, 0.2791], ["O", 0.4026, 0.2525, 0.7316], ["O", 0.1042, 0.2624, 0.4701], ["Ta", 0.6047, 0.0983, 0.3576], ["O", 0.7391, 0.4631, 0.5454], ["O", 0.0396, 0.3098, 0.7731], ["Ta", 0.854, 0.459, 0.4963], ["Ta", 0.3047, 0.6479, 0.651], ["O", 0.024, 0.511, 0.559], ["O", 0.6036, 0.7188, 0.4252], ["Ta", 0.1593, 0.7263, 0.5364], ["O", 0.3194, 0.0659, 0.8507], ["O", 0.4158, 0.1795, 0.4857], ["Ta", 0.7822, 0.0024, 0.6925], ["O", 0.2335, 0.6707, 0.7097], ["O", 0.1921, 0.4589, 0.6397], ["Ta", 0.0792, 0.1133, 0.6053], ["Ta", 0.699, 0.9234, 0.8119], ["Ta", 0.6214, 0.8263, 0.278], ["O", 0.0704, 0.9568, 0.6477], ["O", 0.8196, 0.9607, 0.2969], ["Sc", 0.2171, 0.162, 0.4709], ["Ta", 0.9361, 0.2151, 0.4415], ["O", 0.4162, 0.3945, 0.8318], ["O", 0.2147, 0.4199, 0.2339], ["O", 0.3234, 0.4078, 0.3231], ["O", 0.6606, 0.5739, 0.218], ["O", 0.54, 0.4919, 0.6501], ["O", 0.8031, 0.2645, 0.6049], ["Sc", 0.0843, 0.4997, 0.7525], ["O", 0.6939, 0.1122, 0.7024], ["Ta", 0.9991, 0.3774, 0.6092], ["O", 0.862, 0.2899, 0.493], ["O", 0.4981, 0.7099, 0.6549], ["Ta", 0.6418, 0.5575, 0.4285], ["O", 0.8257, 0.7098, 0.4377], ["O", 0.6453, 0.8222, 0.2121], ["O", 0.7359, 0.687, 0.5766], ["O", 0.4497, 0.5573, 0.7504], ["O", 0.6554, 0.9749, 0.6269], ["Ta", 0.3965, 0.1126, 0.549], ["Ta", 0.0234, 0.1664, 0.8147], ["O", 0.5744, 0.4618, 0.3656], ["O", 0.8087, 0.5087, 0.2957], ["O", 0.4594, 0.1402, 0.3612], ["O", 0.3265, 0.5178, 0.8951], ["Ta", 0.5983, 0.6483, 0.7057], ["O", 0.2649, 0.6779, 0.4846], ["O", 0.9597, 0.3724, 0.3993], ["O", 0.9078, 0.9527, 0.5779], ["Ta", 0.3825, 0.2237, 0.8049], ["O", 0.7681, 0.8181, 0.6628], ["O", 0.5609, 0.1049, 0.5632], ["O", 0.6459, 0.8289, 0.7411], ["Ta", 0.6573, 0.9016, 0.4501], ["O", 0.2629, 0.7323, 0.5974], ["O", 0.0105, 0.6476, 0.4789], ["Sc", 0.6394, 0.8093, 0.5853], ["Ta", 0.9201, 0.4562, 0.3421], ["O", 0.6451, 0.6813, 0.3082], ["O", 0.8634, 0.0113, 0.8532], ["O", 0.4973, 0.3292, 0.2805], ["O", 0.2099, 0.8325, 0.4028], ["O", 0.7482, 0.2635, 0.3324], ["O", 0.2049, 0.1201, 0.3137], ["O", 0.047, 0.2552, 0.5753], ["Ta", 0.8179, 0.4907, 0.7031], ["O", 0.5778, 0.9711, 0.3065], ["Ta", 0.3032, 0.7395, 0.4174], ["O", 0.9507, 0.1274, 0.6616], ["Ta", 0.0029, 0.0482, 0.3235], ["Ta", 0.6282, 0.1397, 0.6349], ["O", 0.9933, 0.1566, 0.373], ["O", 0.1727, 0.1425, 0.7962], ["O", 0.9116, 0.5119, 0.7637], ["Ta", 0.5726, 0.5084, 0.563], ["O", 0.4313, 0.1098, 0.6416], ["O", 0.064, 0.4814, 0.2985], ["O", 0.8988, 0.6459, 0.6587], ["O", 0.6195, 0.0264, 0.818], ["O", 0.7391, 0.4446, 0.4411], ["O", 0.9839, 0.8838, 0.3553], ["O", 0.9605, 0.4379, 0.6765], ["O", 0.8525, 0.0097, 0.4578], ["O", 0.027, 0.767, 0.5675], ["O", 0.6568, 0.3253, 0.6719], ["O", 0.0397, 0.1645, 0.2533], ["O", 0.0884, 0.2713, 0.8752], ["O", 0.9753, 0.6241, 0.3746], ["Ta", 0.6448, 0.5132, 0.2859], ["O", 0.2628, 0.5992, 0.3705], ["H", 0.1181, 0.2651, 0.2434], ["H", 0.1857, 0.4499, 0.2036], ["H", 0.66, 0.6569, 0.2046], ["H", 0.9566, 0.1412, 0.2335], ["H", 0.3657, 0.4773, 0.918], ["H", 0.5976, 0.1757, 0.8107], ["H", 0.3849, 0.0351, 0.8598], ["H", 0.1598, 0.3665, 0.8854]]}, "definitions": "The barrier for holes is the channel's valence edge less the insulator's, and that for electrons is the insulator's conduction edge less the channel's. By our own rule, the glass's valence edge passes over one filled level for every 20 anions, which in oxides usually puts it 0.2 to 0.7 eV under the highest, and with nitrogen can put it further. Its conduction edge passes over up to as many empty levels that are spread over fewer than ten atoms.", "run_times": ["r²SCAN and HSE06 on the channel in our DFT code, 2 runs (3 to 12 atoms): 22 to 28 s each on 16 vCPUs (AMD EPYC, Intel Xeon).", "melt, quench and vibrations of the glass with PET-MAD, 6 runs (102 atoms): 1,667 to 2,326 s each on 4 vCPUs (AMD EPYC).", "r²SCAN relaxation of the glass in our DFT code, 6 runs (102 atoms): 134 to 610 s each on 16 vCPUs (AMD EPYC, Intel Xeon).", "levels of the glass in our DFT code, once with HSE06 and twice with dielectric-dependent PBE0, 6 runs (102 atoms): 219 to 523 s each on 16 vCPUs (AMD EPYC, Intel Xeon).", "melt and quench of the film with PET-MAD, 16 runs (121 atoms): 1,872 to 2,459 s each on 4 vCPUs (AMD EPYC).", "relaxation of the sheet on the film with PET-MAD and D3, 16 runs (157 atoms): 323 to 616 s each on 4 vCPUs (AMD EPYC).", "r²SCAN+rVV10 relaxation of the stack in our DFT code, 16 runs (157 atoms): 62 to 310 s each on 16 vCPUs (AMD EPYC, Intel Xeon)."]}